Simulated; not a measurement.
{"formula": "KMnPO4·H2O", "space_group": "Pmn2_1", "property": "a calculation that gave no result", "of": {"calculation": "Bader's analysis"}, "method": {"name": "Bader's analysis, for the crystal as relaxed in r²SCAN+U (U = 1.7 eV on Mn)", "program": "dft"}, "notes": ["The remaining notes are on the crystal's structure and ground state.", "In our tests on oxides of divalent Mn or Ni, the gap in r²SCAN with a U was mostly too narrow, by up to 1.8 eV.", "r²SCAN+U can choose the wrong magnetic order, or give one to a crystal that really has none."], "structure": {"cell": {"a": 5.687, "b": 8.326, "c": 4.864}, "sites": [["K", "2a", 0, 0.0398, 0], ["Mn", "2a", 0, 0.481, 0.111], ["H", "4b", 0.1363, 0.2977, 0.5564], ["P", "2a", 0, 0.7202, 0.546], ["O", "2a", 0, 0.2853, 0.4362], ["O", "2a", 0, 0.6845, 0.8547], ["O", "2a", 0, 0.8998, 0.4934], ["O", "4b", 0.2175, 0.6378, 0.4055]], "relaxed_in": "r²SCAN+U (U = 1.7 eV on Mn)", "starting_structure": "a calculated one from the Materials Project"}, "ground_state": {"method": "r²SCAN+U", "program": "dft", "energy_above_hull_meV_per_atom": 0, "magnetic_order": "antiferromagnetic"}, "notes_on_the_results": {"notes": ["The DFT code has no result, since this run didn't finish."]}, "run_times": {"this_calculation": ["r²SCAN+U single point with Bader charges, stopped by an error, 3 runs (20 atoms, 180 k-points, spin-polarised): 85 s to 2.4 min each on 16 vCPUs (AMD EPYC), summing to 5.5 min."]}}